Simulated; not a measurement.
{"formula": "Tl3BS3", "space_group": "P2_1/m", "property": "refractive index and optical absorption", "method": {"name": "r²SCAN by independent particles, moved to HSE06's gap, without excitons, local fields, phonons or spin–orbit coupling", "program": "dft", "known_error": "In our tests on 54 crystals with direct gaps over 1.2 eV, it missed the refractive index measured below the gap by 3% on average, while Abbe numbers were about a quarter too high, and absorption near the edge was often only half the measured."}, "notes": ["Local fields, which are strong in a molecule or a molecular ion, would lower the index most along its bonds, and can halve the birefringence. If p, d or f levels of Tl form a band edge, spin–orbit coupling mixes them, which can brighten a weak or forbidden transition, though not one that parity forbids, and can shrink the spread between polarisations.", "The onsets share the error of HSE06's gap. In our tests on 150 semiconductors to which it gave 1 to 4 eV, HSE06 missed the measured gap by 0.3 eV on average, and was up to about 1 eV too narrow in ionic ones.", "Coordinates of k are in the reciprocal axes of the conventional cell.", "The remaining notes are on the crystal's structure and ground state.", "The gap in r²SCAN is typically 20 to 30% too narrow, by our tests.", "With spin–orbit coupling a gap in r²SCAN is usually too narrow, so it needn't be nearer the real one than the gap without."], "caution": "Some of these results are doubtful; see the notes after them.", "structure": {"cell": {"a": 5.581, "b": 9.807, "c": 6.716, "beta": 97.71}, "sites": [["Tl", "2e", 0.1675, 0.25, 0.0168], ["Tl", "4f", 0.2772, 0.5517, 0.6728], ["B", "2e", 0.6102, 0.25, 0.7393], ["S", "2e", 0.3252, 0.25, 0.5713], ["S", "4f", 0.2497, 0.5881, 0.178]], "relaxed_in": "r²SCAN", "starting_structure": "a measured one from the Crystallography Open Database"}, "values": {"refractive_index_at_long_wavelengths": 2.71, "electronic_permittivity": 7.33, "refractive_index_at_589_nm": 3.1, "refractive_index_at_589_nm_by_polarisation": {"at 28° from c": 2.77, "at 35° from a": 3.17, "along b": 3.33}, "birefringence_at_long_wavelengths": 0.292, "birefringence_at_589_nm": 0.557, "abbe_number": null, "onset_of_direct_absorption_at_1_per_μm_eV": 2.15, "onset_above_band_gap_eV": 0.39, "onset_of_direct_absorption_at_10_per_μm_eV": 2.75, "direct_absorption_at_589_nm_per_μm": 0.53, "efficiency_of_an_ideal_solar_cell_0.5_μm_thick_by_direct_absorption_percent": 14.9}, "ground_state": {"method": "r²SCAN", "program": "dft", "energy_above_hull_meV_per_atom": 0, "magnetic_order": "none"}, "notes_on_the_results": {"notes": ["Every transition is moved up by 0.26 eV, which makes the least direct gap 2.02 eV, as in HSE06. The band gap in HSE06 is 1.76 eV, and without phonons nothing is absorbed between the two.", "The transition across r²SCAN's least direct gap, at a point near k = (0.37, 0, −0.5), is weak: its Kane energy 2|p|²/m is 0.14 eV, as a mean over polarisations. The first transition at that point whose mean Kane energy is 1 eV or more lies 0.59 eV higher.", "Some polarisation reaches 1 per μm at 2.08 eV, and at 2.54 eV all of them do, a spread of 0.46 eV. The first polarisation lies along b and the last at 22° from c, 90° apart.", "Up to 9 eV, the mean ε₂, smoothed, has a peak of 12 at 4.1 eV.", "Light of 589 nm lies above the direct gap, so the index there is the real part of a complex one, which we haven't tested and which can change fast with the wavelength. The mean index rises by 0.4125 from 656 to 486 nm, for an Abbe number of 5.1, which doesn't count, since the crystal absorbs at or near those wavelengths.", "Sunlight (AM1.5G) offers 20.8 mA/cm² above the band gap of 1.76 eV, of which a film 500 nm thick on a mirror, with no reflection at its front, absorbs 11.2 by direct transitions. With only the radiative loss of a perfect absorber with that gap, a film's efficiency would be 14.9%.", "Spin–orbit coupling, which is left out, narrows the least direct gap by 0.15 eV, and may move the onsets by as much."]}, "run_times": {"this_property": ["HSE06 single point with band energies (14 atoms, 32 k-points, bands at 6 k-points): 32 s on 16 vCPUs (AMD EPYC).", "r²SCAN single point with independent-particle optics, 2 runs (14 atoms, 48 k-points): 14 s (1 k-point for the optics, 26 empty bands) and 9.3 min (66 empty bands) on 4 vCPUs (AMD EPYC).", "Together these used 47 vCPU-minutes."]}}